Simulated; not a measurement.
{"title": "A matched pair for the selective deposition of Mo: Mo(CO)₆, with EtOH as the inhibitor, on W(110) and on Si₃N₄", "precursor": "Mo(CO)₆ [hexacarbonylmolybdenum]", "inhibitor": "EtOH [ethanol]", "co-reactant": "H₂ [hydrogen]", "series": ["Selective deposition: each precursor, after EtOH [ethanol], on two surfaces. The first is bare W(110), and the second is amorphous Si₃N₄ with 4.3 NH₂ and 4.3 NH per nm²", "Selective deposition: Mo(CO)₆ [hexacarbonylmolybdenum], after each inhibitor, on two surfaces. The first is bare W(110), and the second is amorphous Si₃N₄ with 4.3 NH₂ and 4.3 NH per nm²"], "method": "Plane-wave PAW DFT, on periodic slabs. Learned potentials quenched any glass and proposed the poses and paths, and r²SCAN+rVV10 refined the lowest, so it gives the structures, bond lengths and charges. The other functionals' energies are single points on those structures, with hybrids only where the slab has a gap. A lower pose or path may exist, and only a few sorts of first reaction were searched. On a layer those were up to three sorts at what is left of the surface, and one attack on the inhibitor.", "known_errors": "Such calculations failed our test of whether they predict a measured selectivity. A kinetic rule, which we fixed beforehand, turned their energies into a call of growth on one surface, on the other, or with no selectivity. It was right for 22 of 50 published cases (44%), where always saying “no selectivity” is right for 25. Of the 25 selective cases it got 6 and had 3 backwards, and it called 9 of the other 25 selective. Where all the functionals agreed it was right for 19 of 38. On 24 further cases it got 11, as does that same guess. This tests the slabs, the energies and that rule together, and says nothing of any one energy's accuracy. The simpler comparisons of rates that are given here weren't tested themselves, and neither they nor the methods' agreement should be read as a forecast of whether or where a film grows. Each surface is one small, ideal patch, which is taken to stay as it is. A rate is that of the most reactive site that was found, however scarce, so a face with few such sites can seem as reactive as one with many. Steps, grain boundaries, dirt, later reactions, the precursor's decomposition in the gas and the growth of nuclei are left out, so a ratio of first steps' rates isn't a film's selectivity. This method's transition states missed our check against measurements: r²SCAN+rVV10 put 18 of 19, mostly of small molecules on silicon and metals, lower against the gas than experiments do, and was off by 0.38 eV on average (76% of their mean size, or 3.7 decades in a rate at 250 °C), and rev-vdW-DF2 by 0.30 eV (59%). A second check judged r²SCAN+rVV10's mean errors by pass marks that we fixed beforehand. Its measurements are mostly of small molecules, and its desorptions mostly of weakly bound ones, near 200 K. The 55 free-energy barriers to desorption from metals were 22% off, mostly too high, which passes, but is no better than guessing one value for all (rev-vdW-DF2 was 30% off, mostly too low, and misses). Without Au and Ag r²SCAN+rVV10's error is 32%, which would miss. The 31 on bare oxides and graphite were 18% off, which passes (rev-vdW-DF2 was 29% off, and misses). The 20 prefactors of desorption were 1.5 decades off, mostly too high, which only just passes, but is no better than guessing one value for all. The 16 free-energy barriers to a first reaction on metals were 26% off, mostly too low, which misses (rev-vdW-DF2 was 26% off, mostly too low, and misses). The 14 free-energy barriers to a layer's decomposition on metals were 51% off, mostly too high, which misses, and is no better than guessing one value for all (rev-vdW-DF2 was 50% off, and misses). The worst was four times too high, in a perfect layer that left its fragments no free site, and 3 more layers gave no value. The 10 chances that a precursor reacts at a collision were 4.2 decades off, too high in 8, which misses, and is no better than guessing one value for all (rev-vdW-DF2 was 4.0 decades off, too high in 8, and misses). About half of those references are our estimates from the dose that saturates a face, whereas the calculation is for its best site. The 12 chances that H₂ or CH₄ reacts at a collision with a metal were 1.6 decades off, too high in 12, which passes (rev-vdW-DF2 was 1.0 decades off, too high in 10, and passes). The 43 full layers' densities were 27% off, which misses. On metals the outcome was right for 42 of 43 molecules that react on heating, and 18 of 27 that leave whole, which misses. Another 5 of its slowest cases hadn't ended. No rate was checked for a precursor of Mo, Ru or Hf, on a native oxide, or for any precursor on a layer. The Si₃N₄ slab isn't in its lowest form. The values here count from the slab as it was prepared, unless they say otherwise.", "definitions": "Energies are electronic ones, in eV, with no zero-point term. A binding energy, a top and a reaction energy count from the surface and the molecule apart, and are negative where they lie lower. A reaction's top is its highest saddle, or what stands in for one, and its products may lie higher still. Its barrier is that top above the whole molecule's bound state, as it's given. No barrier was searched between that state and the gas or a path's start, so the desorption barrier is taken as the binding's size. A reaction's values are those of the site where its path was followed, and its product may lie lower at another. A table of the fastest reaction's rates takes each method's own fastest at each temperature. But on a layer each reaction's way in from the gas was followed too, and gives the top where it's the harder step. A layer's loss counts from the intact layer, with any co-reactant apart. It's that of one of the better-held molecules, so a weaker one may go sooner, and the last ones later. A method that has no value for it is given r²SCAN+rVV10's in the fates. Those and the uptakes are a freshly dosed layer's, before any co-reactant. A star marks what is bound to the surface, and ·H a molecule or ligand that has taken up a hydrogen.", "rates": {"about": "Rates are by transition-state theory, from each named method's energies on r²SCAN+rVV10's structures, with a value for each temperature. The spread is the range of the methods' logarithms. rev-vdW-DF2 and optB88-vdW are close kin, so their agreement shows little. Gases are ideal, with their translation, rigid rotation, symmetry number and spin. Calculated vibrations are r²SCAN+rVV10's harmonic ones, of the whole molecule and of the surface's light atoms that it engages. A small imaginary one counts as real, and any under 50 cm⁻¹ is raised to that. Estimated vibrations come from a rule of ours, which turns a gas's rigid motions into soft vibrations and is fitted to calculated ones, so their prefactors are only typical ones. On 919 calculated states, most of them outside that fit, it misses the free energy's thermal part by 12% on average (about 13-fold in a rate at 280 °C), and by far more with bulky ligands, so it's shifted to match a like calculated state where there is one. For a bulky precursor that is bonded or reacting on an insulator's layer, that shift instead comes from fits of ours to how tightly its structure is held, made on about 4,000 calculated states. With each face left out in turn, they miss those states' thermal part by 5% on average (about threefold in a rate at 250 °C). They're less sure in the most crowded states, and at a top that is no saddle. On a conductor's layer the same fits are used, and are less sure, since they were made on insulators. They're corrected there by half of their mean miss on the clean face, for that precursor or else for others. Every site is taken to cover 0.2 nm², to match the calculated one, to ignore its neighbours and to trap each molecule that strikes it while it's empty. Desorption follows from that by detailed balance. “At once” marks a constant over kT/h, about 10¹³ s⁻¹, where this theory fails and no spread is given. A reaction's rate is how fast an unreacted site is converted for good, if that were its only reaction. A product can fall back until its by-product leaves, or until a further step uses it up, which is assumed to take a second. Only the time that a site spends unreacted is counted, so a rate can exceed that step's. A layer's group that leaves as a molecule counts as lost only once it's in the gas. An H atom that splits off an arriving molecule on a metal is assumed not to return. The rate includes the wait for a molecule, so it can't exceed the collisions, and methods that all reach that limit may still differ on the barrier. Tunnelling, other conformers and a weakly bound molecule's free gliding are left out, so the spread isn't the whole error. These are single steps on an ideal face, and not rates of growth.", "celsius": [150, 250, 350], "pressures_Pa": {"precursor": 10, "inhibitor": 100, "co-reactant": 100}}, "surfaces": {"W(110)": {"is": "bare W(110)", "work_function_eV": {"r²SCAN+rVV10": 4.99}}, "Si₃N₄": {"is": "amorphous Si₃N₄ with 4.3 NH₂ and 4.3 NH per nm²", "note": "This is one patch of 1.2 nm² of one glass, whose sites differ from each other and from other patches'. Its top has tetrahedra that share an edge, which may be unusually reactive.", "slab's_band_edges_from_the_vacuum_eV": {"r²SCAN+rVV10": {"highest_filled": -4.53, "lowest_empty": -0.76}, "HSE06-D3(BJ)": {"highest_filled": -5.15, "lowest_empty": -0.75}}}}, "precursor_on_the_clean_surfaces": {"W(110)": {"cell": "1.13 nm², 64 atoms before the gas, 3×3 k-points and 540 eV", "doubts": ["Some of these results are doubtful; see the notes after them."], "whole_molecule": {"held_by": "8 bonds between its C and the face's W, 4 bonds between its Mo and the face's W and 4 bonds between its O and the face's W", "shortest_distances_Å": {"its C to the face's W": 2.01, "its Mo to the face's W": 2.74, "its O to the face's W": 2.05}, "its_most_stretched_bond": "Mo–C, by 27%", "bader_charge_of_the_bound_molecule_e": -3.26, "binding_energy_eV": {"r²SCAN+rVV10": -5.52, "rev-vdW-DF2": -4.76, "optB88-vdW": -4.43, "spread": "1.09 eV (20%)"}, "vibrations": "calculated", "desorption": {"log10_prefactor_per_second_at_250_C": 19.9, "log10_rate_constant_per_second": {"r²SCAN+rVV10": [-46.4, -33.7, -25.1], "rev-vdW-DF2": [-37.3, -26.3, -18.9], "optB88-vdW": [-33.3, -16.2]}}}, "fastest_reaction_by_r²SCAN+rVV10_at_250_C": {"equation": "Mo(CO)₆ → Mo(CO)₅* + CO*", "doubts": ["Some of these results are doubtful; see the notes after them."], "sort": "scission of its Mo–CO bond", "lengths_at_its_top_Å": {"Mo–C, parting": 2.58}, "bader_charge_of_the_gas's_atoms_at_its_end_e": -3.26, "reaction_energy_eV": {"r²SCAN+rVV10": -6.22, "rev-vdW-DF2": -5.41, "optB88-vdW": -5.06, "spread": "1.16 eV (19%)"}, "vibrations": "calculated and estimated", "notes_on_the_results": {"doubts": ["A constrained structure stands in for its transition state, so its rate is rough.", "Its reaction energy is that of a lower form of the product, to which no way was calculated."]}}, "notes_on_the_results": {"doubts": ["The bound molecule has a bond far longer than in the gas (Mo–C, by 27%), so it's only loosely called whole."]}}, "Si₃N₄": {"whole_molecule": {"held_by": "1 hydrogen bond between its O and the face's H", "shortest_distances_Å": {"its O to the face's H": 2.25}, "bader_charge_of_the_bound_molecule_e": -0.04, "binding_energy_eV": {"r²SCAN+rVV10": -0.55, "rev-vdW-DF2": -0.41, "optB88-vdW": -0.62, "HSE06-D3(BJ)": -0.67, "ωB97M-V": -0.6, "spread": "0.26 eV (47%)"}, "vibrations": "calculated", "desorption": {"log10_prefactor_per_second_at_250_C": 16.8, "log10_rate_constant_per_second": {"r²SCAN+rVV10": [11.6, 12.6, "at once"], "rev-vdW-DF2": ["at once", "at once", "at once"], "optB88-vdW": [10.7, 11.9, 12.7], "HSE06-D3(BJ)": [10.1, 11.4, 12.3], "ωB97M-V": [10.9, 12.1, 12.8]}}}, "fastest_reaction_by_r²SCAN+rVV10_at_250_C": {"equation": "Mo(CO)₆ → Mo(CO)₅* + CO", "sort": "loss of its CO to the gas", "lengths_at_its_top_Å": {"Mo–C, parting": 2.66, "Mo–N, forming": 2.89}, "reaction_energy_with_the_by_product_in_the_gas_eV": {"r²SCAN+rVV10": -0.04, "rev-vdW-DF2": 0.04, "optB88-vdW": -0.15, "HSE06-D3(BJ)": -0.2, "ωB97M-V": -0.19, "spread": "0.24 eV"}, "desorption_barrier_of_the_by_product_eV": {"r²SCAN+rVV10": 0.32, "rev-vdW-DF2": 0.29, "optB88-vdW": 0.37, "HSE06-D3(BJ)": 0.35, "ωB97M-V": 0.32, "spread": "0.08 eV (25%)"}, "vibrations": "calculated", "log10_prefactor_per_second_at_250_C": 12.6}, "other_reactions": [{"equation": "Mo(CO)₆ → MoC₆O₆(NH₂)*, with what it took from the face in brackets", "doubts": ["Some of these results are doubtful; see the notes after them."], "r²SCAN+rVV10": {"reaction_energy_eV": -0.6}, "notes_on_the_results": {"doubts": ["Its reaction energy is that of a lower form of the product, to which no way was calculated."]}}]}}, "inhibitor_on_the_clean_surfaces": {"W(110)": {"cell": "1.13 nm², 64 atoms before the gas, 3×3 k-points and 540 eV", "whole_molecule": {"held_by": "1 bond between its O and the face's W", "shortest_distances_Å": {"its O to the face's W": 2.19}, "bader_charge_of_the_bound_molecule_e": 0.0, "binding_energy_eV": {"r²SCAN+rVV10": -1.14, "rev-vdW-DF2": -0.96, "optB88-vdW": -1.0, "spread": "0.18 eV (16%)"}, "vibrations": "calculated", "desorption": {"log10_prefactor_per_second_at_250_C": 16.3, "log10_rate_constant_per_second": {"r²SCAN+rVV10": [4.0, 6.3, 7.9], "rev-vdW-DF2": [6.1, 8.0, 9.4], "optB88-vdW": [5.6, 7.7, 9.1], "spread": [2.1, 1.7, 1.5]}}}, "fastest_reaction_by_r²SCAN+rVV10_at_250_C": {"equation": "EtOH → OEt* + H*, by O–H scission", "sort": "scission of its O–H bond", "lengths_at_its_top_Å": {"O–H, parting": 1.18}, "bader_charge_of_the_gas's_atoms_at_its_end_e": -1.14, "vibrations": "calculated", "log10_prefactor_per_second_at_250_C": 12.6}, "other_reactions": [{"equation": "EtOH → C₂H₅O* + H*, by C–H scission", "doubts": ["Some of these results are doubtful; see the notes after them."], "notes_on_the_results": {"doubts": ["Its reaction energy is that of a lower form of the product, to which no way was calculated."]}}]}, "Si₃N₄": {"whole_molecule": {"held_by": "1 hydrogen bond between its H and the face's N and 2 hydrogen bonds between its O and the face's H", "shortest_distances_Å": {"its H to the face's N": 1.91, "its O to the face's H": 2.01}, "bader_charge_of_the_bound_molecule_e": -0.04, "binding_energy_eV": {"r²SCAN+rVV10": -0.88, "rev-vdW-DF2": -0.81, "optB88-vdW": -0.9, "HSE06-D3(BJ)": -0.88, "ωB97M-V": -0.84, "spread": "0.09 eV (10%)"}, "vibrations": "calculated", "desorption": {"log10_prefactor_per_second_at_250_C": 16.6, "log10_rate_constant_per_second": {"r²SCAN+rVV10": [7.3, 9.1, 10.3], "rev-vdW-DF2": [8.1, 9.7, 10.8], "optB88-vdW": [7.1, 8.9, 10.1], "HSE06-D3(BJ)": [7.4, 9.1, 10.3], "ωB97M-V": [7.8, 9.5, 10.6], "spread": [1.0, 0.8, 0.7]}}}, "fastest_reaction_by_r²SCAN+rVV10_at_250_C": {"equation": "EtOH → OEt* + H*, by O–H scission, opening one of the face's Si–N bonds", "doubts": ["Some of these results are doubtful; see the notes after them."], "sort": "scission of its O–H bond", "lengths_at_its_top_Å": {"O–H, parting": 1.87, "N–Si, parting": 1.9, "H–N, forming": 1.02, "O–Si, forming": 2.41}, "bader_charge_of_the_gas's_atoms_at_its_end_e": -0.49, "vibrations": "calculated", "log10_prefactor_per_second_at_250_C": 11.8, "notes_on_the_results": {"doubts": ["Its reaction energy is that of a lower form of the product, to which no way was calculated."]}}, "other_reactions": [{"equation": "NH₂* + EtOH → OEt* + NH₃", "r²SCAN+rVV10": {"reaction_energy_with_the_by_product_in_the_gas_eV": -0.73}}]}}, "inhibitor_layers": {"W(110)": {"form": "a layer of C₂H₅O from EtOH, held by O–W bonds (EtOH → C₂H₅O* + ½ H₂)", "molecules_in_the_cell": 10, "molecules_per_nm2": 6.7, "height_Å": 4.8, "bonds_to_the_face": {"O–W": {"for_each_molecule": 2.0, "mean_Å": 2.15}}, "share_of_the_face_hidden_from_above": 0.98, "widest_opening_from_above_Å": 0.6, "widest_opening_with_one_missing_Å": 1.3, "energy_of_adding_the_first_eV": {"r²SCAN+rVV10": -1.84, "rev-vdW-DF2": -1.68, "optB88-vdW": -1.75, "spread": "0.16 eV (9%)"}, "loss_by_heat": {"equation": "C₂H₅O* → C₂H₅* + O*", "doubts": ["Some of these results are doubtful; see the notes after them."], "reaction_energy_eV": {"r²SCAN+rVV10": -1.39, "rev-vdW-DF2": -1.13, "optB88-vdW": -1.13, "spread": "0.26 eV (19%)"}, "vibrations": "calculated and estimated", "log10_rate_of_crossing_its_top_per_molecule_per_second": {"r²SCAN+rVV10": [4.7, 6.3, 7.5], "rev-vdW-DF2": [4.4, 6.1, 7.3], "optB88-vdW": [4.2, 6.0, 7.2], "spread": [0.5, 0.3, 0.3]}, "notes_on_the_results": {"doubts": ["In C₂H₅O* → C₂H₅* + O* nothing was followed to the gas. Its products lie where the path ended, which may be far above their lowest places. So the molecule may decompose nearly as fast as it crosses that top.", "A path with a saddle 0.19 eV lower was passed over, for its poorer product or its other stages.", "The layer is crowded, in that its weakest molecule gains 1.1 eV less than a lone one in r²SCAN+rVV10. Any one molecule's loss can relieve that, so a fast loss may only thin the layer."]}}, "loss_by_H₂": {"equation": "C₂H₅O* + H₂ → EtOH + H*", "doubts": ["Some of these results are doubtful; see the notes after them."], "reaction_energy_with_the_by_product_in_the_gas_eV": {"r²SCAN+rVV10": 0.49, "rev-vdW-DF2": 0.5, "optB88-vdW": 0.67, "spread": "0.18 eV (37%)"}, "the_same_with_the_product_settled_to_a_lower_form_which_the_rates_do_not_use_eV": {"r²SCAN+rVV10": 0.35, "rev-vdW-DF2": 0.37, "optB88-vdW": 0.55, "spread": "0.20 eV (57%)"}, "vibrations": "calculated", "log10_rate_per_molecule_per_second": {"r²SCAN+rVV10": [-7.4, -3.5, -0.8], "rev-vdW-DF2": [-5.8, -2.1, 0.2], "optB88-vdW": [-6.4, -2.6, -0.3], "spread": [1.6, 1.4, 1.0]}, "notes_on_the_results": {"doubts": ["Its path passes through a minimum at -1.42 eV in r²SCAN+rVV10, and its rate includes the wait there, with another state's vibrations standing in for that minimum's.", "Its saddle is very loose, or another motion's.", "This is of H₂'s binding. No bound state of the whole molecule was found.", "The layer is crowded, in that its weakest molecule gains 1.1 eV less than a lone one in r²SCAN+rVV10. Any one molecule's loss can relieve that, so a fast loss may only thin the layer."]}}}, "Si₃N₄": {"form": "a layer of C₂H₅O and H from EtOH, held by O–Si bonds, in which each molecule has opened one of the face's own bonds (EtOH → C₂H₅O* + H*)", "doubts": ["Some of these results are doubtful; see the notes after them."], "molecules_in_the_cell": 2, "molecules_per_nm2": 1.7, "height_Å": 3.8, "bonds_to_the_face": {"O–Si": {"for_each_molecule": 1.0, "mean_Å": 1.65}}, "share_of_the_face_hidden_from_above": 0.34, "widest_opening_from_above_Å": 6.7, "widest_opening_with_one_missing_Å": 8.9, "face's_protons_left_in_the_cell": {"N–H": 17}, "energy_of_adding_the_first_eV": {"r²SCAN+rVV10": -1.98, "rev-vdW-DF2": -1.71, "optB88-vdW": -1.88, "HSE06-D3(BJ)": -1.9, "ωB97M-V": -1.98, "spread": "0.27 eV (14%)"}, "notes_on_the_results": {"doubts": ["By r²SCAN+rVV10 this form wouldn't be taken up in 100 s at 100 Pa and then stay for a second, between 100 and 300 °C, so the layer may not form.", "The layer that we call full hides 34% of the face, not counting the face's own groups, and has an opening 6.7 Å wide. One more molecule can be added, and only our criterion on its energy stops the layer there."]}}}, "precursor_on_a_full_layer": {"W(110)": {"note": "These take the layer as given, though r²SCAN+rVV10 doesn't show it to stay at 150 or 250 or 350 °C.", "cell": "1.48 nm², with 164 atoms in the slab and its layer, 2×2 k-points and a cutoff of 540 eV", "not_searched": ["The products of scission of its Mo–CO bond didn't keep their bonds as DFT relaxed them."], "whole_molecule": {"held_by": "no bond or hydrogen bond, going by distances", "shortest_distances_Å": {"its C to an inhibitor's H": 2.62}, "height_of_its_Mo_above_the_undisturbed_layer's_highest_heavy_atom_Å": 3.5, "bader_charge_of_the_bound_molecule_e": -0.07, "binding_energy_eV": {"r²SCAN+rVV10": -0.43, "rev-vdW-DF2": -0.35, "optB88-vdW": -0.54, "spread": "0.19 eV (44%)"}, "vibrations": "estimated", "desorption": {"log10_rate_constant_per_second": {"r²SCAN+rVV10": [12.7, "at once", "at once"], "rev-vdW-DF2": ["at once", "at once", "at once"], "optB88-vdW": [11.3, 12.3, 13.0]}}}, "notes_on_the_results": {"doubts": ["The whole precursor binds more strongly once it has entered between the inhibitors, which is listed as a reaction."]}}, "Si₃N₄": "It wasn't calculated, since this layer isn't shown to stay at any of these temperatures, by any of the methods."}, "precursor_on_a_layer_with_one_molecule_missing": {"W(110)": {"note": "These take the layer as given, though r²SCAN+rVV10 doesn't show it to stay at 150 or 250 or 350 °C.", "cell": "1.48 nm², with 156 atoms in the slab and its layer, 2×2 k-points and a cutoff of 540 eV", "whole_molecule": {"held_by": "no bond or hydrogen bond, going by distances", "shortest_distances_Å": {"its O to an inhibitor's H": 2.52}, "height_of_its_Mo_above_the_undisturbed_layer's_highest_heavy_atom_Å": 3.3, "bader_charge_of_the_bound_molecule_e": -0.11, "binding_energy_eV": {"r²SCAN+rVV10": -0.4, "rev-vdW-DF2": -0.26, "optB88-vdW": -0.41, "spread": "0.15 eV (37%)"}, "vibrations": "estimated", "desorption": {"log10_rate_constant_per_second": {"r²SCAN+rVV10": [12.9, "at once", "at once"], "rev-vdW-DF2": ["at once", "at once", "at once"], "optB88-vdW": [12.8, "at once", "at once"]}}}, "fastest_reaction_by_r²SCAN+rVV10_at_250_C": {"doubts": ["Its top is a structure with the whole precursor held where its way in between the inhibitors was hardest in the learned potential.", "Some of these results are doubtful; see the notes after them."], "sort": "scission of its Mo–CO bond", "reaction_energy_eV": {"r²SCAN+rVV10": -2.24, "rev-vdW-DF2": -1.2, "optB88-vdW": -1.03, "spread": "1.21 eV (54%)"}, "vibrations": "estimated", "log10_prefactor_per_second_at_250_C": 9.7, "notes_on_the_results": {"doubts": ["A constrained structure stands in for its transition state, so its rate is rough.", "The search met a form of the layer that lies 0.21 eV below the one that it was given, and its energies count from that.", "The search moved inhibitors by up to 3.2 Å across the face, and the energies include that. No barrier to those moves was calculated, so the layer may block more than this shows.", "Other bonds changed too, or an inhibitor was pushed up, and the energies include that."]}}, "notes_on_the_results": {"doubts": ["The search met a form of the layer that lies 0.21 eV below the one that it was given, and its energies count from that."]}}, "Si₃N₄": "It wasn't calculated, since this layer isn't shown to stay at any of these temperatures, by any of the methods."}, "comparison": {"about": "These are calculated steps on ideal slabs, and no forecast of whether or where a film grows, even where the methods agree. A rule that we built on such steps called 22 of 50 published cases of selective deposition rightly (44%), where always saying “no selectivity” gets 25. What follows comes from the same states as the rates above. The precursor's uptake is how often an empty site gains it for at least a second. Where the bound molecule stays that long, every collision is assumed to count, less any that a calculated saddle before that state turns back. Otherwise it's the collisions times the chance of its likeliest reaction that leaves its central atom there. It has a range where a product can fall back or carry that atom off, or where the whole molecule, if it ignored its neighbours, would fill most sites but leaves within a second, as the further step that uses that state up takes a second or no time. Where r²SCAN+rVV10 has a by-product leave within that second, its calculated exit is the further step, and gives no range. By our own criterion the inhibitor stays where a lone molecule takes the layer's form within 100 s at 100 Pa, and then can't return to the gas within a second. A form that loses an H to a metal, or an acidic one to a bare metallic nitride's N or a metal's adsorbed O (whose hop to the metal is assumed), stays instead unless it's over 0.2 eV uphill in free energy, with that H adsorbed or gone as H₂ at 0.1 Pa, and always where we lack the H's energy. The layer is then taken to be complete, unless heat removes one of its molecules, or takes one over the top of a scission on a metal (other than a β hydrogen's), within a second, which may only thin it, and the precursor then has no rate. Nor has it where a form that wouldn't last crosses such a top, or loses one of two fragments other than H, sooner than it returns to the gas. Otherwise, where no form stays the surface is taken to be clean, though a few molecules may still break there, and where only another form does, whose layer wasn't calculated, the precursor has no rate. A layer is full by our own cut-off on what a further molecule gains, and a missing molecule's site is as it was before the inhibitor came. Further bonds, cross-links and reactions of a molecule's leftover ligands are left out, and only a few sorts of loss were searched. A form that has given off a by-product is assumed not to return, though on a hydroxylated oxide it might, by taking a neighbouring OH's proton.", "the_inhibitor's_fate": {"W(110)": {"r²SCAN+rVV10": ["thins or decomposes", "thins or decomposes", "thins or decomposes"], "rev-vdW-DF2": ["thins or decomposes", "thins or decomposes", "thins or decomposes"], "optB88-vdW": ["thins or decomposes", "thins or decomposes", "thins or decomposes"]}, "Si₃N₄": {"r²SCAN+rVV10": ["doesn't stay by the paths that were found", "doesn't stay by the paths that were found", "doesn't stay by the paths that were found"], "rev-vdW-DF2": ["doesn't stay by the paths that were found", "doesn't stay by the paths that were found", "doesn't stay by the paths that were found"], "optB88-vdW": ["doesn't stay by the paths that were found", "doesn't stay by the paths that were found", "doesn't stay by the paths that were found"], "HSE06-D3(BJ)": ["doesn't stay by the paths that were found", "doesn't stay by the paths that were found", "doesn't stay by the paths that were found"], "ωB97M-V": ["doesn't stay by the paths that were found", "doesn't stay by the paths that were found", "doesn't stay by the paths that were found"]}}, "log10_of_the_precursor's_uptake_on_W(110)_over_that_on_Si₃N₄": {"without the inhibitor": {"r²SCAN+rVV10": [11.8, 10.3, 9.3], "rev-vdW-DF2": [13.2, 11.5, 10.3], "optB88-vdW": [10.4, 9.2, 8.4], "spread": [2.8, 2.3, 1.9]}}, "at_250_C": {"the inhibitor": "By r²SCAN+rVV10, on W(110) the inhibitor thins or decomposes, and on Si₃N₄ it doesn't stay by the paths that were found. On W(110) heat breaks up a better-held molecule of the layer in very roughly 10^-6 s (C₂H₅O* → C₂H₅* + O*, -1.4 eV), though its fragments may rejoin. What that leaves can differ from the calculated gap. On Si₃N₄ the inhibitor would react in about 10^3.8 s, so a longer dose or a slightly lower barrier would leave some of it. ", "without the inhibitor": "By r²SCAN+rVV10, on W(110) the precursor binds by 5.5 eV and stays, and is assumed to be taken up at every collision, which is an upper limit, as any barrier on its way in is left out. On W(110) its bound state already has a bond far longer than in the gas, and so is partly reacted. On Si₃N₄ the precursor is taken up by reacting (Mo(CO)₆ → Mo(CO)₅* + CO), at about 10^-6 s⁻¹. Its calculated uptake is at least tenfold faster on W(110) by all 3 methods."}}, "run_times": {"about": "Measured hours of all the calculations that this pair draws on, most of which other records share. A card is a GPU.", "programs": ["dft", "dft", "PET-MAD-S 1.6.0", "simple-dftd3 1.7"], "r²SCAN+rVV10": {"core_hours": 1594.43, "card_hours": 0.29}, "rev-vdW-DF2": {"core_hours": 161.28}, "optB88-vdW": {"core_hours": 174.48}, "HSE06-D3(BJ)": {"core_hours": 1.64, "card_hours": 0.1}, "ωB97M-V": {"core_hours": 3.97, "card_hours": 0.18}, "searches, and other runs": {"core_hours": 678.89, "card_hours": 0.2}}}